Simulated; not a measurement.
{"formula": "InAl3N4", "space_group": "Cm", "property": "point defect", "of": {"defect": "Er on In's site"}, "method": {"name": "HSE06 supercell at one k-point, with the atoms held where r²SCAN left them after a search in PBEsol, and corrected for its size, with the 4f electrons of Er held in the core, as many as Er³⁺ has", "program": "VASP 6.6.1, with our DFT code for the band gap and the permittivities, and pydefect 0.10.1 for the correction", "known_error": "This sort of defect wasn't checked systematically, but donors' levels deeper than 0.1 eV were 0.3 eV from measured ones on average, and anion vacancies' 0.5 eV; any level at which the 4f shell of Er gains or loses an electron is missing, and so is any charge that needs one; it binds localised holes less deeply than our study in r²SCAN, by up to 2 eV in the widest gaps."}, "notes": ["Charges from +2 to −2 were calculated, in a supercell of 72 atoms whose images lie 9.6 Å apart. There, at one mean-value k-point, away from Γ, VASP relaxed 15 defect structures with PBEsol, and then, with r²SCAN, the best at each charge that the defect held. A relaxation stops, often at its first step in the second functional, once it is predicted to gain under 4 meV more in the first or 8 meV in the second, and that gain is counted. One that runs out of steps may have up to 50 meV left. The size correction (after Kumagai and Oba) uses a static permittivity of 8.7 to 9.7 by axis.", "The 4f electrons of Er are held in the core, so any band edge, level or trapping that they would bring is left out.", "An electron that might trap itself beside it wasn't sought. Only the nearest neighbours are listed, so longer bonds may be left out.", "The remaining notes are on the crystal's structure and ground state.", "The gap in r²SCAN is typically 20 to 30% too narrow, by our tests."], "caution": "Some of these results are doubtful; see the notes after them.", "values": {"host_band_gap_eV": 3.5, "stable_charges": [0], "transition_levels": []}, "structure": {"cell": {"a": 11.774, "b": 3.202, "c": 5.575, "beta": 117.84}, "sites": [["In", "2a", 0, 0, 0], ["Al", "2a", 0.2443, 0, 0.5813], ["Al", "2a", 0.4968, 0, 0.5036], ["Al", "2a", 0.7546, 0, 0.0932], ["N", "2a", 0.2037, 0, 0.2049], ["N", "2a", 0.4232, 0, 0.734], ["N", "2a", 0.6861, 0, 0.6944], ["N", "2a", 0.9375, 0, 0.2983]], "relaxed_in": "r²SCAN", "starting_structure": "an ordered model of a disordered alloy, made by putting other elements into a structure from the Materials Project or the Crystallography Open Database and relaxing it with the learned potential PET-OMat"}, "ground_state": {"method": "r²SCAN", "program": "our DFT code", "energy_above_hull_meV_per_atom": 85, "magnetic_order": "none"}, "repeats": [{"of": "the study of a defect in HSE06", "report": ["Our DFT code repeated one HSE06 run for each charge that counts, on the structure that was picked from VASP's runs, with other PAW files. Counting from the valence-band top, it has no level in the gap. VASP's values are in brackets. The gap, the step from the supercell's k-point to the true valence-band top and the permittivity weren't repeated. Our DFT code's orbitals weren't examined, so VASP's runs decide which states count. The f projector that our DFT code uses for Er was set by agreement with VASP, so this repeat isn't wholly independent.", "VASP finds no donor level, and the states that our DFT code repeated give none. VASP finds no acceptor level, and the states that our DFT code repeated give none."], "run_times": {"this_calculation": ["Our DFT code, HSE06 single point, 2 runs (72 atoms, 1 k-point): 75 s and 3.2 min (spin-polarised, charged cell) on 16 vCPUs (AMD EPYC).", "Our DFT code, HSE06 single point (72 atoms, 1 k-point): 36 s on 16 vCPUs (AMD EPYC).", "pydefect, finite-size charge corrections: 2 s on 4 vCPUs (Intel Xeon).", "Our DFT code, r²SCAN single point with band energies (8 atoms, 225 k-points, bands at 26 k-points): 8 s on 4 vCPUs (AMD EPYC).", "Together these used 81 vCPU-minutes."]}}], "notes_on_the_results": {"notes": ["VASP then ran HSE06 on three of the defect's structures and on the perfect cell, with the atoms held. Those are the states that were stable in r²SCAN or might become so, and the hybrid hasn't tested any other charge. The valence-band top is the perfect cell's highest level, moved by r²SCAN's step from its k-point to the true top, and the gap of 3.5 eV is HSE06's by our DFT code.", "The defect is neutral at every Fermi level, with no level found in the gap. No positive state was found to be stable in the gap (though the crossing (+1/0) lies only 0.14 eV inside the valence band). No negative state was found to be stable in the gap.", "Counting from the valence-band top, the study from r²SCAN's energies, in the same gap, has (+1/0) at 0.10 eV. That study's energy at a charge of +1 isn't plain r²SCAN's, whose self-interaction tends to spread a carrier. The trapped hole's energy is taken from its orbital, as calculated in the same structure without that carrier.", "At a charge of 0, it has 4 N at 2.12 to 2.19 Å, where In had 4 N at 2.08 to 2.12 Å.", "HSE06 often makes so wide a gap too narrow, by a few tenths of an eV or, in the widest, by over 2 eV, so levels may lie further from one edge or both than is given, and one just inside the true gap may be missed."]}, "run_times": {"this_property": ["Our DFT code, r²SCAN single point (8 atoms, 96 k-points): 5 s on 4 vCPUs (AMD EPYC).", "Our DFT code, HSE06 single point with band energies (8 atoms, 108 k-points, bands at 1 k-point): 18 s on 16 vCPUs (AMD EPYC).", "Our DFT code, r²SCAN single point with band energies (8 atoms, 225 k-points, bands at 4 k-points): 6 s on 4 vCPUs (AMD EPYC).", "Our DFT code, r²SCAN DFPT Γ-point phonons, permittivity and Born charges with their ground state (8 atoms, 160 k-points, further k-points of its own for the field's response): 17 s on 16 vCPUs (AMD EPYC).", "pydefect, finite-size charge corrections, 20 runs: 2 to 3 s each on 4 vCPUs, summing to 43 s.", "Its runs, timed or not, include those on the perfect crystal, and the semilocal search for the defect's structures."]}}